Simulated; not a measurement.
{"molecule": "NiCp(allyl)", "what": "How (allyl)(cyclopentadienyl)nickel ionises, takes up an electron and breaks into ions, in the gas", "formula": "C8H10Ni", "ligands": {"Cp": "cyclopentadienyl", "allyl": "allyl"}, "about": "Each species is calculated as one molecule in vacuum, in its lowest form found. Molecules are chosen to fill series, and some have never been made.", "series": ["The ions of MCp(allyl), in the gas", "The ions of Ni(allyl)X, in the gas", "The ions of NiCpX, in the gas", "The ions of NiCp₂₋ₙ(allyl)ₙ, in the gas", "Ions by the loss of Cp from MCp(allyl), in the gas", "Ions by the loss of X from Ni(allyl)X, in the gas", "Ions by the loss of Cp from NiCpX, in the gas", "Ions by the loss of allyl from MCp(allyl), in the gas", "Ions by the loss of allyl from Ni(allyl)X, in the gas", "Ions by the loss of X from NiCpX, in the gas"], "method": {"program": "PySCF 2.15.1, with density fitting. Our own code converges most of its orbitals, by direct minimisation, moves the atoms, and does some of its sums in a faster order.", "structures": "Relaxed in ωB97X-D3(BJ) and def2-TZVP (def2-SVP on C and H past 12 atoms), with core potentials beyond Kr, and with diffuse s and p functions for an anion. Differences of its forces gave the harmonic vibrations. Hirshfeld's charges and spins rest on spherical, spin-restricted Hartree–Fock atoms in their ground configurations, with fractional fillings.", "search": "A neutral's shapes, conformers and spins were searched with the learned potential OrbMol-v2, and then with DFT. Each ion was relaxed in its likely spins, first in def2-SVP, from the neutral's structure, from forms that the potential proposed and, with up to 8 atoms, from stretched and bent ones. It's the lowest form that any start reached, even if its bonds changed. Other isomers weren't searched for, and may lie lower. For NiCp(allyl)⁺, a low form with other bonds that the search had passed over was then tried in ωB97M-V. Whatever its spin, such a further form is given only if, with the shared terms, it's over 0.05 eV below the first in ωB97M-V, and below it in another functional too.", "energies": "Differences of single points on those structures, with all electrons and scalar relativity (X2C), in x2c-TZVPPall with diffuse s, p and d functions (on H, x2c-TZVPall with a diffuse s). Each electronic state is the lowest found in ωB97X-D3(BJ), and the other methods start from it. Open shells are unrestricted, and so is a singlet where that was found to lower it. The main method is ωB97M-V, whose VV10 term is added after convergence, and B2GP-PLYP is a double hybrid. Each species has the spin that is lowest in ωB97M-V, unless all three other functionals put another lower. PBE0, and r²SCAN more so, tend to spread a hole or an extra electron too widely, which makes such ions too stable. An anion counts only if it holds its electron, in ωB97M-V and at its own structure, since the energy of one that doesn't depends on the basis.", "shared_terms": "Every method's value includes the same spin–orbit shift, from two-component X2C with Boettger's screening, in a split-valence basis, with 30% exact and 70% non-collinear Slater exchange, whose spin part is scaled where a transition metal's spin would otherwise change. In tests that scaling itself lowered a state by up to 0.14 eV (2% of an ionisation energy), and which states had it isn't recorded. The shift can also miss much of a degenerate level's lowering, which matters most in small radicals of heavy metals. Adiabatic values and thresholds are for 0 K, with the same unscaled zero-point energies. Vertical ones have none. An affinity is positive where the anion lies below the neutral.", "neutrals_whose_search_was_refined_in_PBE0-D3(BJ)_in_dft": ["NiCp(allyl)", "Ni(allyl)", "Cp", "NiCp", "allyl"]}, "checks_against_measurements": ["On 24 measured vertical ionisation energies of transition metals' compounds (d⁰ and d¹⁰ halides and oxides, metallocenes and two carbonyls), ωB97M-V is off by a mean of 0.22 eV (2.3%), which passes the limit of 5% that was set beforehand, as do its trends. It had no case like this one, so this counts as unchecked.", "On 23 measured adiabatic ionisation energies of transition metals' compounds (small oxides, carbonyls, Cp compounds and three monofluorides), ωB97M-V is off by a mean of 0.22 eV (2.9%), which passes the limit of 5% that was set beforehand, as do its trends. It had no case like this one, so this counts as unchecked.", "On 36 measured adiabatic electron affinities of transition metals' compounds (mostly oxides and carbonyls, with only two halides), ωB97M-V is off by a mean of 0.20 eV (9.8%), which passes the limit of 12% that was set beforehand, as do its trends. It had no case like this one, so this counts as unchecked.", "On 14 measured vertical detachment energies (two thirds of them of metal halides' closed-shell anions), ωB97M-V is off by a mean of 0.13 eV (2.7%), but that is too few to judge. It gave no value for 1 more. Its mean signed error is -2.0%, and its largest is 0.22 eV. Its differences between related molecules are 17% off, and 5 of the 5 that are clearly not zero have the right sign. The other methods' mean errors are PBE0-D3(BJ) 11.1% on 14, r²SCAN-D4 15.0% on 14, B2GP-PLYP-D3(BJ) 5.4% on 14, CCSD(T) 1.2% on 14.", "On 16 measured thresholds of dissociative ionisation (of halomethanes, three hydrides and three carbonyls), ωB97M-V is off by a mean of 0.25 eV (2.1%), which passes the limit of 3% that was set beforehand, as do its trends. It had no case like this one, so this counts as unchecked.", "Vertical affinities and the other thresholds have no check of their own."], "check_of_the_search": "120 of these molecules, of up to 25 atoms, were drawn at random and calculated again from other starts, with twice the search. Of 63 main-group ones, 59 kept their ionisation energies and adiabatic affinity within 0.05 eV (about 0.5% of an ionisation energy), and in 1 a value changed by over 0.2 eV or only one search found the ion. Of 57 with a transition metal, 54 kept their ionisation energies and adiabatic affinity within 0.05 eV (about 0.5% of an ionisation energy), and in none a value changed by over 0.2 eV or only one search found the ion.", "check_in_a_second_code": "Psi4 1.11 repeated ωB97M-V's single points for 56 small molecules drawn at random, from its own first guess and with no search for the electronic state. Of 99 adiabatic ionisation energies and affinities, 88 agree within 0.02 eV (about 0.2% of an ionisation energy, or 1% of an affinity), and 9 differ by over 0.1 eV. In 8 of those Psi4's total energies are the higher, as they would be if it stopped in a higher state. The median difference is 0.3 meV. ", "doubts": ["Some of these results are doubtful; see the notes after them."], "ionisation": {"vertical_ionisation_energy": {"eV": {"ωB97M-V": 6.94, "PBE0-D3(BJ)": 6.81, "r²SCAN-D4": 6.8, "B2GP-PLYP-D3(BJ)": 7.87}, "agreement": "They agree on its sign, and span 1.07 eV (15% of ωB97M-V's).", "of_which_eV": {"spin–orbit": 0.0}}, "adiabatic_ionisation_energy": {"the_ion_is": "rearranged", "eV": {"ωB97M-V": 6.75, "PBE0-D3(BJ)": 6.78, "r²SCAN-D4": 7.34, "B2GP-PLYP-D3(BJ)": 7.21}, "agreement": "They agree on its sign, and span 0.59 eV (9% of ωB97M-V's).", "of_which_eV": {"zero-point": 0.07, "spin–orbit": -0.01}}, "the_ion's_relaxation_from_the_neutral's_structure_in_ωB97M-V_eV": -0.26, "the_orbital_that_is_emptied_in_ωB97M-V": {"percent_on": {"Ni 3d": 61, "C 2p": 35}, "rms_radius_Å": 1.5, "without_that_electron_it_is_a": "doublet"}, "notes": ["NiCp(allyl)⁺ has 1 new C–C contact at a bonding distance (1.55 Å).", "A spectrum is unlikely to show the adiabatic value, since that form is so unlike the neutral, and a barrier may lie between them.", "In ωB97M-V a doublet form of NiCp(allyl)⁺ with the neutral's bonds lies 0.01 eV lower at 0 K, and gives an ionisation energy of 6.73 eV."]}, "attachment": {"adiabatic_electron_affinity": {"eV": {"ωB97M-V": 0.48, "PBE0-D3(BJ)": 0.43, "r²SCAN-D4": 0.18, "B2GP-PLYP-D3(BJ)": 0.08}, "agreement": "They agree on its sign, and span 0.40 eV (83% of ωB97M-V's).", "of_which_eV": {"zero-point": 0.17, "spin–orbit": 0.0}}, "anion's_vertical_detachment_energy": {"eV": {"ωB97M-V": 1.12, "PBE0-D3(BJ)": 1.03, "r²SCAN-D4": 0.82, "B2GP-PLYP-D3(BJ)": 1.73}, "agreement": "They agree on its sign, and span 0.91 eV (81% of ωB97M-V's).", "of_which_eV": {"spin–orbit": -0.01}}, "the_extra_electron's_orbital_in_the_relaxed_anion_in_ωB97M-V": {"percent_on": {"Ni 3d": 49, "C 2p": 48}, "rms_radius_Å": 1.9, "without_that_electron_it_is_a": "singlet"}, "notes": ["At the neutral's structure, NiCp(allyl)⁻ isn't bound in these calculations, so no vertical affinity is given."]}, "breaking": {"a_threshold_is": "The least energy that an electron has to bring, for two parts at rest in their lowest forms. An ion can appear later than that, since no barrier or rate of breaking is calculated, and attachment happens only at the molecule's resonances, which aren't calculated either. A negative threshold means that the step gives out energy. To break a bond into neutrals or an ion pair, an electron usually has to excite the molecule first, which can take several eV more than the energy given. Only the breaks that are listed were calculated, and another, such as one within a ligand or the loss of H2 or HX, may need less.", "breaks": [{"parts": [{"species": "Ni(allyl)", "name": "(allyl)nickel", "spins": {"Ni(allyl)": "doublet", "Ni(allyl)⁺": "singlet", "Ni(allyl)⁻": "triplet"}, "in_ωB97M-V_eV": {"adiabatic ionisation energy": 6.73, "adiabatic electron affinity": 0.56}}, {"species": "Cp", "name": "cyclopentadienyl radical", "spins": {"Cp": "doublet", "Cp⁺": "triplet", "Cp⁻": "singlet"}, "in_ωB97M-V_eV": {"adiabatic ionisation energy": 8.32, "adiabatic electron affinity": 1.78}}], "thresholds": [{"bond dissociation energy at 0 K": "NiCp(allyl) → Ni(allyl) + Cp", "eV": {"ωB97M-V": 3.74, "PBE0-D3(BJ)": 3.74, "r²SCAN-D4": 4.2, "B2GP-PLYP-D3(BJ)": 4.33}, "agreement": "They agree on its sign, and span 0.59 eV (16% of ωB97M-V's).", "of_which_eV": {"zero-point": -0.23, "spin–orbit": 0.0}}, {"dissociative ionisation": "e⁻ + NiCp(allyl) → Ni(allyl)⁺ + Cp + 2 e⁻", "eV": {"ωB97M-V": 10.47, "PBE0-D3(BJ)": 10.5, "r²SCAN-D4": 10.82, "B2GP-PLYP-D3(BJ)": 10.62}, "agreement": "They agree on its sign, and span 0.35 eV (3% of ωB97M-V's).", "of_which_eV": {"zero-point": -0.17, "spin–orbit": 0.0}, "dissociation_energy_of_NiCp(allyl)⁺_into_these_in_ωB97M-V_eV": 3.72}, {"dissociative ionisation": "e⁻ + NiCp(allyl) → Ni(allyl) + Cp⁺ + 2 e⁻", "eV": {"ωB97M-V": 12.06, "PBE0-D3(BJ)": 11.98, "r²SCAN-D4": 12.39, "B2GP-PLYP-D3(BJ)": 12.52}, "agreement": "They agree on its sign, and span 0.54 eV (4% of ωB97M-V's).", "of_which_eV": {"zero-point": -0.15, "spin–orbit": 0.0}, "dissociation_energy_of_NiCp(allyl)⁺_into_these_in_ωB97M-V_eV": 5.31}, {"dissociative attachment": "e⁻ + NiCp(allyl) → Ni(allyl)⁻ + Cp", "eV": {"ωB97M-V": 3.18, "PBE0-D3(BJ)": 3.04, "r²SCAN-D4": 3.4, "B2GP-PLYP-D3(BJ)": 3.64}, "agreement": "They agree on its sign, and span 0.60 eV (19% of ωB97M-V's).", "of_which_eV": {"zero-point": -0.26, "spin–orbit": 0.0}, "dissociation_energy_of_NiCp(allyl)⁻_into_these_in_ωB97M-V_eV": 3.66}, {"dissociative attachment": "e⁻ + NiCp(allyl) → Ni(allyl) + Cp⁻", "eV": {"ωB97M-V": 1.96, "PBE0-D3(BJ)": 2.01, "r²SCAN-D4": 2.51, "B2GP-PLYP-D3(BJ)": 2.49}, "agreement": "They agree on its sign, and span 0.55 eV (28% of ωB97M-V's).", "of_which_eV": {"zero-point": -0.23, "spin–orbit": 0.0}, "dissociation_energy_of_NiCp(allyl)⁻_into_these_in_ωB97M-V_eV": 2.44}, {"ion pair": "e⁻ + NiCp(allyl) → Ni(allyl)⁺ + Cp⁻ + e⁻", "eV": {"ωB97M-V": 8.69, "PBE0-D3(BJ)": 8.77, "r²SCAN-D4": 9.13, "B2GP-PLYP-D3(BJ)": 8.78}, "agreement": "They agree on its sign, and span 0.44 eV (5% of ωB97M-V's).", "of_which_eV": {"zero-point": -0.17, "spin–orbit": 0.0}}]}, {"parts": [{"species": "NiCp", "name": "(cyclopentadienyl)nickel", "spins": {"NiCp": "doublet", "NiCp⁺": "triplet", "NiCp⁻": "triplet"}, "in_ωB97M-V_eV": {"adiabatic ionisation energy": 6.92, "adiabatic electron affinity": 0.61}}, {"species": "allyl", "name": "allyl radical", "spins": {"allyl": "doublet", "allyl⁺": "singlet", "allyl⁻": "singlet"}, "in_ωB97M-V_eV": {"adiabatic ionisation energy": 8.01, "adiabatic electron affinity": 0.49}}], "thresholds": [{"bond dissociation energy at 0 K": "NiCp(allyl) → NiCp + allyl", "eV": {"ωB97M-V": 2.81, "PBE0-D3(BJ)": 2.89, "r²SCAN-D4": 3.5, "B2GP-PLYP-D3(BJ)": 3.36}, "agreement": "They agree on its sign, and span 0.69 eV (25% of ωB97M-V's).", "of_which_eV": {"zero-point": -0.2, "spin–orbit": -0.04}}, {"dissociative ionisation": "e⁻ + NiCp(allyl) → NiCp⁺ + allyl + 2 e⁻", "eV": {"ωB97M-V": 9.74, "PBE0-D3(BJ)": 9.65, "r²SCAN-D4": 10.11, "B2GP-PLYP-D3(BJ)": 10.76}, "agreement": "They agree on its sign, and span 1.11 eV (11% of ωB97M-V's).", "of_which_eV": {"zero-point": -0.12, "spin–orbit": 0.0}, "dissociation_energy_of_NiCp(allyl)⁺_into_these_in_ωB97M-V_eV": 2.99}, {"dissociative ionisation": "e⁻ + NiCp(allyl) → NiCp + allyl⁺ + 2 e⁻", "eV": {"ωB97M-V": 10.82, "PBE0-D3(BJ)": 11.07, "r²SCAN-D4": 11.8, "B2GP-PLYP-D3(BJ)": 11.33}, "agreement": "They agree on its sign, and span 0.98 eV (9% of ωB97M-V's).", "of_which_eV": {"zero-point": -0.14, "spin–orbit": -0.04}, "dissociation_energy_of_NiCp(allyl)⁺_into_these_in_ωB97M-V_eV": 4.08}, {"dissociative attachment": "e⁻ + NiCp(allyl) → NiCp⁻ + allyl", "eV": {"ωB97M-V": 2.21, "PBE0-D3(BJ)": 2.13, "r²SCAN-D4": 2.6, "B2GP-PLYP-D3(BJ)": 2.66}, "agreement": "They agree on its sign, and span 0.53 eV (24% of ωB97M-V's).", "of_which_eV": {"zero-point": -0.25, "spin–orbit": -0.04}, "dissociation_energy_of_NiCp(allyl)⁻_into_these_in_ωB97M-V_eV": 2.69}, {"dissociative attachment": "e⁻ + NiCp(allyl) → NiCp + allyl⁻", "eV": {"ωB97M-V": 2.33, "PBE0-D3(BJ)": 2.48, "r²SCAN-D4": 3.16, "B2GP-PLYP-D3(BJ)": 2.89}, "agreement": "They agree on its sign, and span 0.83 eV (36% of ωB97M-V's).", "of_which_eV": {"zero-point": -0.28, "spin–orbit": -0.04}, "dissociation_energy_of_NiCp(allyl)⁻_into_these_in_ωB97M-V_eV": 2.81}, {"ion pair": "e⁻ + NiCp(allyl) → NiCp⁺ + allyl⁻ + e⁻", "eV": {"ωB97M-V": 9.25, "PBE0-D3(BJ)": 9.25, "r²SCAN-D4": 9.77, "B2GP-PLYP-D3(BJ)": 10.29}, "agreement": "They agree on its sign, and span 1.04 eV (11% of ωB97M-V's).", "of_which_eV": {"zero-point": -0.2, "spin–orbit": 0.0}}]}], "notes": ["In ωB97M-V the lowest dissociative ionisation here is e⁻ + NiCp(allyl) → NiCp⁺ + allyl + 2 e⁻, at 9.74 eV. Another is lower in B2GP-PLYP-D3(BJ).", "In ωB97M-V the lowest dissociative attachment here is e⁻ + NiCp(allyl) → Ni(allyl) + Cp⁻, at 1.96 eV. It's the lowest in the other methods too."]}, "structures": [{"species": "NiCp(allyl)", "spin": "singlet", "in_ωB97X-D3(BJ)": {"parts": [{"part": "Ni", "count": 1, "Hirshfeld_charge_e": 0.1}, {"part": "Cp", "count": 1, "distances_Å": {"Ni–C": [2.079, 2.079, 2.11, 2.181, 2.182]}, "Hirshfeld_charge_e": -0.08}, {"part": "allyl", "count": 1, "distances_Å": {"Ni–C": [1.939, 1.981, 1.981]}, "Hirshfeld_charge_e": -0.02}], "angles_degrees": {"Cp–Ni–allyl": [175]}, "zero_point_energy_eV": 4.249, "atoms_Å": "Ni 0.000 0.000 0.000; C -1.050 -1.704 0.866; C -1.552 -1.315 -0.430; C -0.520 -1.498 -1.393; C 0.654 -1.856 -0.670; C 0.304 -2.037 0.718; H -1.619 -1.696 1.795; H -2.576 -1.006 -0.642; H -0.595 -1.328 -2.466; H 1.638 -2.040 -1.101; H 0.990 -2.339 1.510; C -0.782 1.809 0.200; C 0.506 1.702 0.780; C 1.544 1.240 -0.065; H -1.650 1.962 0.848; H -0.888 2.178 -0.827; H 0.628 1.693 1.868; H 1.585 1.571 -1.109; H 2.502 0.947 0.374"}}, {"species": "NiCp(allyl)⁺", "spin": "doublet", "⟨S²⟩_in_ωB97M-V": 0.76, "spins_relaxed": ["doublet", "quartet"], "starts_relaxed": {"by the learned potential": 40, "by DFT": 4}, "in_ωB97X-D3(BJ)": {"parts": [{"part": "Ni", "count": 1, "Hirshfeld_charge_e": 0.31, "Hirshfeld_spin": 0.94}, {"part": "Cp", "count": 1, "distances_Å": {"Ni–C": [2.15, 2.159, 2.241, 2.259, 2.484]}, "Hirshfeld_charge_e": 0.41, "Hirshfeld_spin": 0.07}, {"part": "allyl", "count": 1, "distances_Å": {"Ni–C": [2.126, 2.131, 2.792]}, "Hirshfeld_charge_e": 0.28, "Hirshfeld_spin": -0.01}], "angles_degrees": {"Cp–Ni–allyl": [91]}, "zero_point_energy_eV": 4.315, "atoms_Å": "Ni 0.000 0.000 0.000; C -2.039 -0.714 0.658; C -2.411 0.067 -0.591; C -1.464 -0.541 -1.608; C -0.847 -1.653 -1.084; C -1.203 -1.760 0.341; H -2.480 -0.534 1.642; H -3.451 -0.180 -0.885; H -1.395 -0.210 -2.647; H -0.201 -2.346 -1.627; H -0.866 -2.547 1.019; C -2.250 1.597 -0.428; C -0.916 1.904 0.238; C 0.272 2.070 -0.428; H -3.070 1.994 0.189; H -2.315 2.081 -1.414; H -0.936 2.093 1.319; H 0.312 2.097 -1.523; H 1.165 2.411 0.107"}}, {"species": "NiCp(allyl)⁻", "spin": "doublet", "⟨S²⟩_in_ωB97M-V": 0.76, "spins_relaxed": ["doublet", "quartet"], "starts_relaxed": {"by the learned potential": 26, "by DFT": 3}, "in_ωB97X-D3(BJ)": {"parts": [{"part": "Ni", "count": 1, "Hirshfeld_charge_e": 0.08, "Hirshfeld_spin": 0.81}, {"part": "Cp", "count": 1, "distances_Å": {"Ni–C": [2.169, 2.3, 2.302, 2.516, 2.517]}, "Hirshfeld_charge_e": -0.55, "Hirshfeld_spin": 0.08}, {"part": "allyl", "count": 1, "distances_Å": {"Ni–C": [1.965, 2.157, 2.158]}, "Hirshfeld_charge_e": -0.53, "Hirshfeld_spin": 0.11}], "angles_degrees": {"Cp–Ni–allyl": [169]}, "zero_point_energy_eV": 4.077, "atoms_Å": "Ni 0.000 0.000 0.000; C 1.838 -1.340 -0.350; C 0.660 -1.799 -1.017; C -0.234 -2.288 -0.014; C 0.398 -2.146 1.251; C 1.675 -1.562 1.044; H 2.714 -0.900 -0.832; H 0.497 -1.825 -2.096; H -1.228 -2.703 -0.192; H -0.044 -2.401 2.217; H 2.391 -1.288 1.822; C -1.865 1.074 0.151; C -0.694 1.738 0.599; C 0.395 2.109 -0.232; H -2.211 1.201 -0.883; H -2.634 0.797 0.881; H -0.564 1.856 1.686; H 0.230 2.318 -1.296; H 1.272 2.586 0.220"}}], "notes_on_the_results": {"doubts": ["The double hybrid lies 0.93 eV outside the other functionals' range for the vertical ionisation energy (and over 0.6 eV for the anion's vertical detachment energy and 1 threshold). Either side may be wrong, as where one determinant describes a species badly.", "The methods disagree on the form of NiCp(allyl)⁺: another is lower in PBE0-D3(BJ) and r²SCAN-D4, by up to 0.70 eV.", "The singlet of NiCp⁻ lies too close to its triplet to be sure of its spin.", "In the reference determinant of B2GP-PLYP-D3(BJ), NiCp(allyl)⁺ at the neutral's structure is a mixture of spins (⟨S²⟩ is 1.14, against 0.75 for a pure doublet), which makes B2GP-PLYP-D3(BJ) less sure.", "In the reference determinant of B2GP-PLYP-D3(BJ), NiCp(allyl) at the anion's structure is a mixture of spins (⟨S²⟩ is 0.83, against 0.00 for a pure singlet), which makes B2GP-PLYP-D3(BJ) less sure.", "In r²SCAN-D4 the adiabatic ionisation energy is above the vertical one, by up to 0.48 eV in electronic energy, which a method's own lowest structures and states couldn't give. These are single points on ωB97X-D3(BJ)'s, so at least one of the two values is poor there."]}, "run_times": ["ωB97X-D3(BJ) relaxations of a neutral species, with its vibrations, and its single points in four functionals and with spin–orbit coupling, and its ions at that structure, its Hartree–Fock orbitals and its dipole in small fields, in PySCF, 2 runs (11 to 19 atoms): 1,289 to 1,673 s each on 8 vCPUs (AMD EPYC).", "search over the ions' shapes, conformers and spins, with the learned potential OrbMol-v2, 5 runs (8 to 19 atoms): 28 to 186 s each on 4 vCPUs (AMD EPYC).", "ωB97X-D3(BJ) relaxations of a cation, with its vibrations, and its single points in four functionals and with spin–orbit coupling, in PySCF, 3 runs (11 to 19 atoms): 529 to 1,756 s each on 8 vCPUs (AMD EPYC).", "ωB97X-D3(BJ) relaxations of an anion, with its vibrations, and its single points in four functionals and with spin–orbit coupling, in PySCF, 2 runs (11 to 19 atoms): 2,367 to 2,499 s each on 8 vCPUs (AMD EPYC).", "ωB97X-D3(BJ) relaxations of a neutral species, with its vibrations, and its single points in four functionals and with spin–orbit coupling, and its ions at that structure, its Hartree–Fock orbitals and its dipole in small fields, in PySCF, 3 runs (8 to 10 atoms): 275 to 910 s each on 4 vCPUs (AMD EPYC).", "ωB97X-D3(BJ) relaxations of a cation, with its vibrations, and its single points in four functionals and with spin–orbit coupling, in PySCF, 3 runs (8 to 10 atoms): 130 to 651 s each on 4 vCPUs (AMD EPYC).", "ωB97X-D3(BJ) relaxations of an anion, with its vibrations, and its single points in four functionals and with spin–orbit coupling, in PySCF, 3 runs (8 to 10 atoms): 205 to 1,134 s each on 4 vCPUs (AMD EPYC).", "a repeat of two charges' ωB97M-V single points, for the orbital between them, in PySCF (19 atoms): 115 s on 8 vCPUs (AMD EPYC)."]}